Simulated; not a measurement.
{"formula": "La2AgCuO2S2", "space_group": "P-4m2", "property": "phonon spectrum", "method": {"name": "harmonic phonons by finite displacements in r²SCAN", "program": "Our DFT code for the forces and phonopy 4.13 for the interpolation, with our own scripts for the force constants and sums", "known_error": "In our tests of r²SCAN, 11 of 136 crystals with a measured structure had an imaginary mode, and in 7 crystals whose lowest mode was at 20i to 73i cm⁻¹, VASP's lay within 9 cm⁻¹ of it."}, "notes": ["The force constants are from frozen waves at 8 distinct wavevectors, on a superlattice that is at least 11 Å across.", "The LO–TO splitting is from Born charges and ε∞ found by perturbation theory in our DFT code with r²SCAN.", "The optical frequencies at Γ are without the shift of the longitudinal modes.", "The zone's boundary is listed only where a wave doubles the cell.", "The dispersion's lines are in the reciprocal axes of the conventional cell, and run from Γ up to the wave that doubles the primitive cell. A point with * is interpolated, which is least sure for the lowest branches, and can make a real mode imaginary. At ζ = 0 the longitudinal modes have their shift for that direction.", "A negative frequency is an imaginary one.", "The remaining notes are on the crystal's structure and ground state.", "r²SCAN binds monovalent Cu in oxides too weakly against divalent Cu and the metal, by about 0.1 eV for each Cu atom in our test against measurement. So it makes Cu₂O unstable against CuO and Cu, though the real one is stable.", "r²SCAN puts Cu's and Ag's filled d levels too high, so such a compound's gap is typically 0.6 to 1.1 eV too narrow, and can close."], "caution": "Some of these results are doubtful; see the notes after them.", "structure": {"cell": {"a": 4.03, "c": 8.827}, "sites": [["Ag", "1a", 0, 0, 0], ["La", "2g", 0, 0.5, 0.3586], ["Cu", "1b", 0.5, 0.5, 0], ["O", "1c", 0.5, 0.5, 0.5], ["O", "1d", 0, 0, 0.5], ["S", "2g", 0, 0.5, 0.8224]], "relaxed_in": "r²SCAN", "starting_structure": "a calculated one from the Open Quantum Materials Database"}, "values": {"has_imaginary_modes": true, "most_imaginary_frequency_cm-1": -60, "most_imaginary_at": "Z", "highest_frequency_cm-1": 549, "optical_frequencies_at_gamma_cm-1": [-60, -60, 23, 82, 82, 83, 83, 93, 118, 118, 177, 194, 227, 227, 267, 306, 306, 306, 444, 444, 464], "highest_longitudinal_frequency_at_gamma_cm-1": 549, "frequencies_at_zone_boundary_cm-1": {"Z": [-60, -60, 37, 41, 41, 68, 71, 71, 74, 84, 84, 118, 118, 188, 226, 226, 239, 265, 305, 306, 306, 444, 444, 549], "M": [-35, -35, -33, 57, 92, 92, 118, 119, 129, 129, 162, 202, 206, 206, 232, 232, 256, 279, 279, 283, 297, 299, 537, 537], "A": [-35, -35, -32, 57, 92, 92, 119, 119, 128, 128, 163, 201, 205, 206, 232, 232, 261, 277, 279, 279, 297, 300, 536, 536], "R": [-28, 37, 54, 59, 63, 78, 83, 94, 95, 100, 100, 163, 191, 193, 209, 219, 242, 278, 339, 340, 381, 381, 473, 473], "X": [-18, 38, 54, 60, 62, 76, 83, 98, 100, 100, 100, 165, 188, 193, 215, 219, 239, 276, 339, 339, 381, 381, 472, 473]}, "dispersion_cm-1": {"(ζ, 0, 0)": {"ζ = 0": [-60, -36, 0, 0, 0, 23, 82, 83, 83, 93, 115, 118, 131, 177, 194, 227, 235, 267, 306, 306, 423, 444, 444, 464], "ζ = 1/8*": [-52, -25, 13, 28, 31, 52, 81, 82, 85, 90, 116, 129, 139, 183, 191, 227, 238, 265, 306, 311, 427, 432, 440, 471], "ζ = 1/4*": [-33, -6, 31, 54, 55, 74, 78, 86, 90, 93, 112, 152, 158, 187, 196, 225, 241, 267, 310, 328, 396, 428, 448, 478], "ζ = 3/8*": [-15, 21, 52, 61, 63, 79, 80, 81, 93, 107, 109, 162, 180, 190, 209, 221, 241, 273, 320, 352, 365, 407, 462, 478], "ζ = 1/2": [-18, 38, 54, 60, 62, 76, 83, 98, 100, 100, 100, 165, 188, 193, 215, 219, 239, 276, 339, 339, 381, 381, 472, 473]}, "(ζ, ζ, 0)": {"ζ = 0": [-60, -36, 0, 0, 0, 23, 82, 83, 83, 93, 115, 118, 131, 177, 194, 227, 235, 267, 306, 306, 423, 444, 444, 464], "ζ = 1/8*": [-50, -14, 30, 38, 51, 65, 78, 80, 89, 96, 128, 131, 143, 187, 189, 233, 238, 264, 297, 310, 418, 427, 447, 480], "ζ = 1/4": [-39, -26, 56, 60, 69, 76, 86, 88, 111, 129, 136, 163, 165, 193, 206, 240, 245, 268, 288, 308, 371, 378, 491, 506], "ζ = 3/8*": [-35, -32, 11, 58, 86, 88, 101, 109, 125, 134, 154, 188, 194, 204, 224, 235, 253, 278, 282, 301, 314, 323, 524, 528], "ζ = 1/2": [-35, -35, -33, 57, 92, 92, 118, 119, 129, 129, 162, 202, 206, 206, 232, 232, 256, 279, 279, 283, 297, 299, 537, 537]}, "(0, 0, ζ)": {"ζ = 0": [-60, -60, 0, 0, 0, 37, 82, 82, 83, 83, 99, 118, 118, 194, 227, 227, 233, 267, 306, 306, 306, 444, 444, 549], "ζ = 1/8*": [-60, -60, 14, 14, 19, 37, 80, 80, 84, 84, 97, 118, 118, 193, 227, 227, 234, 267, 306, 306, 306, 444, 444, 549], "ζ = 1/4*": [-60, -60, 27, 27, 34, 40, 77, 77, 84, 84, 92, 118, 118, 191, 227, 227, 236, 266, 306, 306, 306, 444, 444, 549], "ζ = 3/8*": [-60, -60, 36, 37, 37, 56, 73, 73, 83, 84, 84, 118, 118, 189, 227, 227, 239, 265, 305, 306, 306, 444, 444, 549], "ζ = 1/2": [-60, -60, 37, 41, 41, 68, 71, 71, 74, 84, 84, 118, 118, 188, 226, 226, 239, 265, 305, 306, 306, 444, 444, 549]}}, "density_of_states": {"bin_width_cm-1": 40, "percent_of_modes": [3, 13, 17, 7, 10, 9, 8, 7, 4, 3, 2, 2, 4, 1], "percent_imaginary": 7.6}, "mean_frequency_cm-1": null, "zero_point_energy_meV_per_atom": null, "vibrational_entropy_J_per_K_mol_atoms": null, "isochoric_heat_capacity_J_per_K_mol_atoms": null}, "ground_state": {"method": "r²SCAN", "program": "our DFT code", "energy_above_hull_meV_per_atom": 33, "magnetic_order": "none"}, "notes_on_the_results": {"notes": ["There are imaginary modes at 8 of the 8 wavevectors that were calculated. The lowest calculated mode is 60i cm⁻¹ at Z. It has 32% of its kinetic energy on S, 29% on Ag and 29% on Cu, and moves the atoms mostly perpendicular to c. So the crystal would distort at 0 K, unless zero-point motion prevents it. Heat can make such a structure stable, which harmonic phonons can't show.", "The sums over the modes don't count as values, since they need every mode to be real. With every imaginary mode, which is 7.6% of all, taken as a real one of the same size, the sums over the zone give a mean frequency of 194 cm⁻¹, a zero-point energy of 36.0 meV per atom, and at 298 K an entropy of 35.8 and a heat capacity of 22.6 J/(K·mol of atoms)."]}, "run_times": {"this_property": ["Our DFT code, r²SCAN single point, 15 runs (8 atoms, 256 k-points): 20 to 54 s each on 4 vCPUs (Intel Xeon), summing to 12 min.", "Our DFT code, r²SCAN single point, 40 runs: from 16 s (16 atoms, 128 k-points) to 3.1 min (32 atoms, 64 k-points) on 16 vCPUs, summing to 31 min.", "Our DFT code, r²SCAN DFPT permittivity and Born charges with their ground state (8 atoms, 100 k-points, further k-points of its own for the field's response): 60 s on 4 vCPUs (Intel Xeon).", "phonopy, phonon spectrum and thermal properties from given force constants (8 atoms): 2 s on 4 vCPUs (Intel Xeon).", "phonopy, phonon density of states from given force constants (8 atoms): 1 s on 4 vCPUs (Intel Xeon).", "phonopy, phonon dispersion from given force constants (8 atoms): 1 s on 4 vCPUs (Intel Xeon).", "Together these used 9.1 vCPU-hours."]}}